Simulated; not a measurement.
{"formula": "Nb4W2Ge3C3", "space_group": "C2/c", "property": "relaxed structure and formation energy", "method": {"name": "r²SCAN", "program": "dft", "known_error": "On alloys and other crystals with few anions or none in our tests, it missed measured formation enthalpies by 0.05 eV per atom and volumes by 1.5% on average. Its competing phases and elements may have used any of our builds. Put on one zero, their energies agreed within 0.13 meV per atom in nine of ten, but about one magnetic run in fifty ended in another state."}, "notes": ["A learned potential took the relaxation's first steps, and DFT finished it. No distortion of lower symmetry was looked for, except any that an order of spins or orbitals brings, so the crystal may be unstable against one.", "The values with spin–orbit coupling rest on a further run, with no atom moved. All the others leave it out.", "The hull is built from a list of measured and predicted phases of these elements, in the same method. Most of those were relaxed by a learned potential and then loosely by DFT, which in a few left the potential's cell as it was.", "In our tests the cohesive energies of 22 transition metals missed by 0.4 eV per atom on average, and a compound carries its elements' errors in proportion.", "The states at the Fermi level are averaged over about 0.1 eV.", "A label such as Nb1 counts that element's sites, in the structure's order.", "The formation energy is relative to bcc Nb, bcc W, diamond Ge and graphite.", "Our list of phases has no other structure of this formula, so none was compared."], "values": {"formation_energy_eV_per_atom": -0.368, "energy_above_hull_meV_per_atom": 60, "cohesive_energy_eV_per_atom": 6.71, "band_gap_eV": 0.0, "states_at_fermi_level_per_eV_per_atom": 0.46, "unenhanced_sommerfeld_coefficient_mJ_per_K2_per_mol_of_atoms": 1.09, "density_g_per_cm3": 9.85, "volume_Å3_per_atom": 13.95, "magnetic_order": "none", "formation_energy_with_spin_orbit_eV_per_atom": -0.36, "band_gap_with_spin_orbit_eV": 0.0, "states_at_fermi_level_with_spin_orbit_per_eV_per_atom": 0.46, "dimensions_of_bonding": 3, "is_polar": false, "nearest_neighbours_Å": {"W–C": 2.11, "Nb–C": 2.2, "W–Ge": 2.68}, "neighbours": {"Nb1 and Nb2": "3 C at 2.20 to 2.23 Å, 3 Ge at 2.69 to 2.72 Å, 4 W at 2.90 to 3.26 Å and 5 Nb at 3.03 to 3.26 Å", "W": "3 C (1 at 2.11 and 2 at 2.15 Å), 3 Ge (2 at 2.68 and 1 at 2.71 Å), 1 W at 2.80 Å and 8 Nb at 2.90 to 3.26 Å", "Ge1 and Ge2": "2 W at 2.68 to 2.71 Å, 4 Nb at 2.69 to 2.72 Å and 2 Ge at 2.99 Å", "C1": "2 W at 2.11 Å and 4 Nb at 2.23 Å [CW₂Nb₄ octahedron, angles 84 to 96°]", "C2": "2 W at 2.15 Å and 4 Nb (2 at 2.20 and 2 at 2.22 Å) [CW₂Nb₄ octahedron, angles 81 to 97°]"}, "lowest_mixture_of_other_formulas": [{"formula": "Nb5Ge3C", "space_group": "P6_3/mcm", "share_of_atoms": 0.5, "formation_energy_eV_per_atom": -0.606, "structure_is_from": "OQMD"}, {"formula": "WC", "space_group": "P-6m2", "share_of_atoms": 0.333, "formation_energy_eV_per_atom": -0.177, "structure_is_from": "the Materials Project"}, {"formula": "Nb2GeC", "space_group": "P6_3/mmc", "share_of_atoms": 0.111, "formation_energy_eV_per_atom": -0.597, "structure_is_from": "the Materials Project"}, {"formula": "Ge", "share_of_atoms": 0.056}], "energy_above_that_mixture_meV_per_atom": 60}, "structure": {"cell": {"a": 9.68, "b": 5.597, "c": 12.773, "beta": 104.61}, "sites": [["Nb", "8f", 0.1152, 0.0813, 0.0972], ["Nb", "8f", 0.2168, 0.0851, 0.4027], ["W", "8f", 0.0579, 0.4148, 0.917], ["Ge", "4e", 0, 0.8912, 0.25], ["Ge", "8f", 0.1547, 0.429, 0.2507], ["C", "4c", 0.25, 0.25, 0], ["C", "8f", 0.0842, 0.2476, 0.4999]], "relaxed_in": "r²SCAN", "before_relaxation": {"source": "a calculated one from the Open Quantum Materials Database", "space_group": "C2/c", "cell": {"a": 9.679, "b": 5.582, "c": 12.995, "beta": 104.29}, "sites": [["Nb", "8f", 0.1148, 0.0805, 0.0964], ["Nb", "8f", 0.2166, 0.0862, 0.4036], ["W", "8f", 0.0586, 0.4141, 0.9166], ["Ge", "4e", 0, 0.8944, 0.25], ["Ge", "8f", 0.1559, 0.4299, 0.2504], ["C", "4c", 0.25, 0.25, 0], ["C", "8f", 0.0831, 0.2506, 0.5]]}}, "notes_on_the_results": {"notes": ["Through its 3 C, each Nb shares edges with 2 Nb and 1 W, and corners with 5 Nb (Nb–C–Nb 93 to 180°) and 4 W. Through its 3 C, W shares edges with 2 Nb and 1 W, and corners with 8 Nb and 1 W (W–C–W 180°). That count leaves out Ge.", "No lower state came from starting with parallel or opposed spins."]}, "run_times": {"relaxation_and_ground_state": ["The learned potential PET-MAD, first guess at the structure, which DFT may not use (24 atoms): 10 s on 4 vCPUs (AMD EPYC).", "r²SCAN single point, 12 runs: from 10 s (24 atoms, 96 k-points, light settings) to 98 s (48 atoms, 48 k-points, spin-polarised, light settings) on 16 vCPUs, summing to 7.4 min.", "r²SCAN relaxation (24 atoms, 144 k-points, 7 steps): 51 s on 16 vCPUs (Intel Xeon).", "r²SCAN single point with band energies (24 atoms, 144 k-points, bands at 219 k-points): 66 s on 16 vCPUs (Intel Xeon).", "r²SCAN single point with density of states (24 atoms, 64 k-points, 512-point k-mesh for the density of states): 36 s on 16 vCPUs (Intel Xeon).", "r²SCAN+SOC single point with density of states (24 atoms, 64 k-points, 512-point k-mesh for the density of states): 99 s on 16 vCPUs (Intel Xeon).", "Together these used 3.1 vCPU-hours."]}}